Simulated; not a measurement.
{"formula": "AuScS2", "space_group": "R3m", "property": "large polarons", "method": {"name": "r²SCAN, by Fröhlich's model and Feynman's solution of it, from the band masses, the Born charges and the vibrations at Γ", "program": "dft", "known_error": "In our tests on six simple semiconductors and halides, the electrons' coupling lay within 20% of the value that follows from measurements in five (listed by Devreese, arXiv:cond-mat/0004497) and was half of it in CuCl (whose measured phonon we took from memory), and holes, edges of d or f bands and compounds of Pb, Bi or Po weren't tested."}, "notes": ["Spin–orbit coupling is left out. Where an edge is made of the levels of Au, other than s levels, it can change that carrier's mass severalfold, and the other values change with the mass.", "Masses are in electron masses, at the polar phonons' energy from each band edge, and α is the Fröhlich coupling. The model leaves out short-range forces, which can trap a carrier whatever its α.", "Here k is in the reciprocal vectors of the cell that is given."], "caution": "Some of these results are doubtful; see the notes after them.", "structure": {"cell": {"a": 3.737, "c": 20.407}, "sites": [["Au", "3a", 0, 0, 0], ["Sc", "3a", 0, 0, 0.1524], ["S", "3a", 0, 0, 0.4129], ["S", "3a", 0, 0, 0.886]], "relaxed_in": "r²SCAN", "starting_structure": "a guess, made by putting other elements into another crystal's structure, and relaxing or resizing it with learned potentials"}, "values": {"electron_frohlich_coupling": null, "electron_polaron_binding_meV": null, "electron_polaron_mass_m_e": null, "hole_frohlich_coupling": null, "hole_polaron_binding_meV": null, "hole_polaron_mass_m_e": null, "mean_longitudinal_polar_phonon_meV": null}, "ground_state": {"method": "r²SCAN", "program": "dft", "energy_above_hull_meV_per_atom": 162, "magnetic_order": "none"}, "notes_on_the_results": {"notes": ["A vibration at Γ is imaginary, at 78i cm⁻¹, so the crystal would distort. That vibration's kinetic energy is 44% S, 35% Au and 20% Sc.", "ε∞ is 9.89. What follows is for the undistorted crystal, and leaves out any vibration that stays imaginary with the long wave's own field. By the others, 1/ε∞ − 1/ε₀, as a mean over directions, is 0.0495. The longitudinal polar modes that screen most lie between 31 and 50 meV. Of all this, only ε∞ counts as a value.", "Electrons, at the zone-boundary point k = (0, 0.5, 1): the conductivity mass is 0.45, and α uses ⟨√m⟩² = 0.53. Summed over the polar modes, α is 0.68, and with a mean phonon of 39 meV the length √(ħ/2mω) is 13.5 Å. The polaron is bound by 26.5 meV, and its mass is 0.52. With the band's anisotropy, the coupling is taken to add to the polaron's mass as α = 0.81 would in a round band. By direction and band, the masses run from about 0.25 to 2.1 or more, so one mass stands for them only roughly. None of these numbers for the electrons counts as a value, since the crystal would distort.", "Holes, at Γ: the conductivity mass is 0.58, and α uses ⟨√m⟩² = 0.54, over 2 bands. Summed over the polar modes, α is 0.69, and with a mean phonon of 39 meV the length √(ħ/2mω) is 13.4 Å. The polaron is bound by 27.0 meV, and its mass is 0.65. By direction and band, the masses run from about 0.25 to 1.2 or more, so one mass stands for them only roughly. None of these numbers for the holes counts as a value, since the crystal would distort.", "With so narrow a calculated gap, ε∞ and a light band's mass can be far off, and the polarons' values with them.", "The remaining notes are on the crystal's structure and ground state.", "Learned potentials relaxed some other structures of this formula and put them higher, and DFT didn't calculate them, so one may still be lower.", "At its size, the gap in r²SCAN is typically 20 to 40% too narrow, by our tests, and can be under half the real one."]}, "run_times": {"this_property": ["r²SCAN DFPT Γ-point phonons, permittivity and Born charges with their ground state (4 atoms, 196 k-points, further k-points of its own for the field's response): 56 s on 4 vCPUs (Intel Xeon).", "r²SCAN single point with band energies, 2 runs (4 atoms, 338 k-points): 12 s (bands at 56 k-points) and 14 s (bands at 98 k-points) on 4 vCPUs (Intel Xeon).", "Together these used 5.5 vCPU-minutes."]}}